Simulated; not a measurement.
{"step": "Al(EtCp)I2* → Al(EtCp)I* + I*", "abbreviations": {"EtCp": "ethylcyclopentadienyl, C7H9"}, "face": "CoAl(110)", "about": "Part of a network of reactions for the thermal atomic layer deposition of CoAl on itself. The slab was cut from the crystal at rev-vdW-DF2's lattice (a = 2.839 Å), and is 6.2 Å thick, with its lowest 50% of atoms held and Al and Co outermost. It's the face that NiAl and RhAl have lowest in rev-vdW-DF2, and its surface energy is 5% above that of CoAl's own lowest, (210), at the middle of the film's range of chemical potentials. In rev-vdW-DF2's tests of this slab with Cl, CO and an adatom, a finer k-mesh than the energies' moved an energy of adsorption by up to 0.02 eV (0.8%), a wider cell (where the site was the same) by 0.006 eV (0.3%), and more held layers by 0.04 eV (1.9%), where the percentages are of those energies' mean size. The clean slab has no moment in rev-vdW-DF2, but r²SCAN+rVV10 has a magnetic state that is 41 meV an atom lower, which isn't used.", "method": "Plane-wave PAW DFT in our DFT code. rev-vdW-DF2 made the structures and vibrations, from starts that learned potentials proposed, and r²SCAN+rVV10, optB88-vdW and RPBE are single points on those structures. optB88-vdW is close kin to rev-vdW-DF2, so their agreement shows little, and RPBE has no dispersion, so it binds large fragments too weakly. A star marks what is adsorbed. Each fragment is alone in its cell on a clean face, where a film that grows is crowded and rough. Energies are electronic, with no zero-point energy unless they say so. The slab is Al56Co56, with its lowest 56 atoms held, in a cell of 1.60 nm² by 25 Å, with a dipole correction. Its k-mesh is 2×2 shifted for structures and 2×2 shifted for energies, which are extrapolated from a Gaussian smearing of 0.2 eV. Each energy had a search for lower electronic states. rev-vdW-DF2's also tested for a magnet, and the other methods have spin only where it found one. Wavenumbers are with the slab held still, so by the reduced mass the stretch of a bond to one of its atoms is too low, by up to about half where that atom is much the lighter. Reactants and products are each at their lowest found, and apart, from runs that aren't among those timed here. Free molecules and solids were relaxed in rev-vdW-DF2 too, in cells and meshes of their own, and each method has one cutoff for them and the slab. Atoms count as bonded within 1.22 times the sum of their covalent radii plus 0.1 Å, and hollows of different stacking aren't told apart.", "search": "The learned potential PET-MAD began 18 scans and 40 guesses with the bonds half made, and refined the lowest, which it also tried at 24 other places. Another learned potential climbed from 32 copies of the lowest tops. A second search began from a low pose of Al(EtCp)I2* that DFT had relaxed, and DFT also tried pulling that apart. DFT tried 5 of the lowest paths, and a lower one may exist. Moves between sites and conformers are taken to be faster than the step. One calculator jumped between all these structures, which is the likely cause of any warning on its trajectory's energy.", "known_errors": ["Against 15 barriers of small molecules on Ru, Rh, Ir and NiAl, derived from measurements (three are those of functionals that match molecular beams, one of them RPBE), the mean absolute error was 0.41 eV (46% of the mean size) in rev-vdW-DF2, 0.50 (55%) in r²SCAN+rVV10, 0.35 (39%) in optB88-vdW and 0.16 (18%) in RPBE. On average rev-vdW-DF2 put the 7 from the gas 0.56 eV (77%) too low, the 5 splittings on the surface 0.29 eV (31%) too low and the 3 recombinations 0.28 eV (22%) too high. In rev-vdW-DF2, 29 differences between them of over 0.2 eV (0.87 on average) were 58% off, and 86% had the right sign. So rev-vdW-DF2 missed our pass mark (0.2 eV and 25%, with differences under 50% off and 85% right in sign). RPBE met it. Trends between faces are barely tested. No measured case had a halogen, a precursor or a large ligand, or was on Mo or a silicide.", "In all 26 whole reactions that were checked against tabulated enthalpies (of metal halides, carbonyls and RuO₄), all four methods put the way from the gaseous precursor to the film too far uphill, by a mean 1.6 to 1.9 eV a molecule (47% to 57% of the mean size). Their spread doesn't show this error, and how it's shared among the steps is unknown.", "A random 162 steps were searched again on PET-MAD alone, about three times as hard and from another seed. In rev-vdW-DF2 its top was over 0.1 eV lower (about 14% of a typical barrier) in 24, and that much higher in 11. Only 10 of the lower ones were converged saddles that lead to the products, and those were at most 0.5 eV lower.", "As a test of the program alone, VASP made r²SCAN+rVV10 single points on the same structures for 1099 steps of smaller fragments without spin. Its barriers differed from our DFT code's by a mean 0.004 eV (0.6% of their mean size), and by at most 0.03."], "outcome": "The top is a saddle that was converged on DFT's forces, with a negative curvature along its mode. DFT relaxations from its two sides gave the structures before and after it. Those could stop at 0.05 eV/Å, so either may be a shelf and no true minimum. The Al–I distance is already 3.29 Å in the minimum before this saddle, as such a bond is stretched in the reactant too.", "top_above_the_reactants_eV": {"rev-vdW-DF2": 0.47, "r²SCAN+rVV10": 0.58, "optB88-vdW": 0.42, "RPBE": 0.42, "range": "0.16 eV, 34% of their mean size (0.16 eV without RPBE)"}, "top_above_the_free_molecule_eV": {"rev-vdW-DF2": -3.64, "r²SCAN+rVV10": -4.04, "optB88-vdW": -3.43, "RPBE": -1.27, "range": "2.77 eV, 89% of their mean size (0.61 eV without RPBE)", "signs": "agree"}, "reaction_energy_eV": {"rev-vdW-DF2": -0.09, "r²SCAN+rVV10": -0.09, "optB88-vdW": -0.1, "RPBE": -0.28, "range": "0.19 eV, 136% of their mean size (0.01 eV without RPBE)", "signs": "agree"}, "rates": {"about": "By transition-state theory, at kT/h over the highest in free energy of the top and the two sides, with no tunnelling, diffusion or count of equivalent paths. Where two fragments meet, a constant is per site, and is to be multiplied by both coverages. The adsorbate's atoms vibrate harmonically on a rigid slab, with imaginary modes and those under 50 cm⁻¹ raised to that, which understates the entropy of what is loosely bound.", "°C": [200, 300, 400], "forward": {"rev-vdW-DF2_zero_point_change_to_the_top_eV": -0.01, "rev-vdW-DF2_prefactor_over_the_top_at_300_°C_per_s": "2.8e+12", "log10_rate_constant_per_s": {"rev-vdW-DF2": [7.6, 8.4, 9.0], "r²SCAN+rVV10": [6.4, 7.5, 8.2], "optB88-vdW": [8.1, 8.9, 9.4], "RPBE": [8.1, 8.8, 9.4], "range": [1.7, 1.4, 1.2], "range_without_RPBE": [1.7, 1.4, 1.2]}}, "backward": {"rev-vdW-DF2_zero_point_change_to_the_top_eV": -0.03, "rev-vdW-DF2_prefactor_over_the_top_at_300_°C_per_s": "1.0e+12", "log10_rate_constant_per_s": {"rev-vdW-DF2": [6.4, 7.4, 8.1], "r²SCAN+rVV10": [5.2, 6.4, 7.2], "optB88-vdW": [6.8, 7.7, 8.4], "RPBE": [4.8, 6.1, 7.0], "range": [2.0, 1.6, 1.4], "range_without_RPBE": [1.6, 1.3, 1.2]}}, "from_the_gas": {"about": "Of an ideal gas that is trapped at every collision, and then either leaves or takes this step, on 15 sites a nm².", "collisions_per_site_and_s_at_10_Pa": [4200.0, 3800.0, 3500.0], "log10_chance_per_collision": {"rev-vdW-DF2": [0.0, 0.0, 0.0], "r²SCAN+rVV10": [0.0, 0.0, 0.0], "optB88-vdW": [0.0, 0.0, 0.0], "RPBE": [0.0, 0.0, 0.0], "range": [0.0, 0.0, 0.0], "range_without_RPBE": [0.0, 0.0, 0.0]}}}, "in_rev-vdW-DF2": {"apart": {"Al(EtCp)I2*": "Al to 2 Al and 2 Co; C to 1 Al and 1 Co (×2); C to 1 Co (×2); C to 1 Al; I to 2 Al and 2 Co", "Al(EtCp)I*": "Al to 2 Al and 2 Co; C to 1 Co (×2); C to 1 Al and 1 Co (×2); C to 1 Al", "I*": "I to 2 Al and 2 Co"}, "along_the_path": {"before": {"eV_against_the_top_on_the_structures_mesh": -0.45, "parting_Al1–I18_Å": 3.29, "bonded": "Al to 2 Al and 2 Co; C to 1 Al and 1 Co (×2); C to 1 Co (×2); C to 1 Al; I to 2 Al and 2 Co"}, "top": {"eV_against_the_top_on_the_structures_mesh": 0.0, "parting_Al1–I18_Å": 4.3, "bonded": "Al to 2 Al and 2 Co; C to 1 Al and 1 Co (×2); C to 1 Co (×2); C to 1 Al; I to 2 Al and 1 Co"}, "after": {"eV_against_the_top_on_the_structures_mesh": -0.47, "parting_Al1–I18_Å": 5.7, "bonded": "Al to 2 Al and 2 Co; C to 1 Al and 1 Co (×2); C to 1 Co (×2); C to 1 Al; I to 2 Al and 2 Co"}}, "at_the_top": {"bonds_to_the_slab_Å": {"Al1–Co(s)": [2.36, 2.49], "Al1–Al(s)": [2.54, 2.92], "C9–Co(s)": [2.12], "C9–Al(s)": [2.53], "C10–Co(s)": [2.1], "C10–Al(s)": [2.48], "C12–Co(s)": [2.08], "C14–Al(s)": [2.3], "C16–Co(s)": [2.06], "I18–Co(s)": [2.57], "I18–Al(s)": [3.03, 3.15]}, "own_bonds_Å": {"C2–C6": 1.52, "C6–C9": 1.53, "C9–C10": 1.51, "C10–C12": 1.45, "Al1–C14": 2.17, "C12–C14": 1.52, "C9–C16": 1.46, "C14–C16": 1.52, "Al1–I19": 2.53}, "bader_charge_e": -0.81, "bader_charges_e": {"Al1": 1.72, "C2": 0.0, "C6": 0.05, "C9": -0.22, "C10": -0.26, "C12": -0.19, "C14": -0.7, "C16": -0.21, "I18": -0.41, "I19": -0.72}, "work_function_eV": {"clean": 5.01, "with_it": 4.7}, "d_band_centre_of_the_bonded_atoms_when_clean_eV": -0.72, "largest_move_of_a_slab_atom_Å": 0.16, "wavenumbers_cm-1": "22i 22 32 37 87 98 106 110 114 155 170 208 227 247 278 299 337 373 421 426 531 559 639 736 741 803 840 851 910 929 943 956 973 1012 1031 1039 1094 1143 1163 1215 1246 1276 1302 1317 1330 1368 1410 1421 2665 2861 2876 2922 2963 3007 3013 3028 3051", "structure_Å": "Al1 0.00 0.00 1.75; C2 3.14 -6.17 2.82; H3 3.04 -6.91 3.63; H4 4.13 -5.70 2.91; H5 3.16 -6.78 1.87; C6 2.00 -5.17 2.84; H7 1.96 -4.73 3.85; H8 1.03 -5.70 2.71; C9 2.03 -3.98 1.88; C10 3.24 -3.09 1.83; H11 4.17 -3.42 2.33; C12 2.81 -1.71 1.90; H13 3.45 -0.97 2.40; C14 1.32 -1.67 2.18; H15 1.16 -1.46 3.26; C16 0.88 -3.09 1.87; H17 -0.03 -3.44 2.38; I18 3.68 2.16 2.33; I19 -0.59 1.08 3.96; Al(s) -1.24 1.96 -0.03; Al(s) 1.11 -1.35 -0.09; Co(s) 1.06 1.12 -0.20; Co(s) -1.23 -0.51 -0.20; Al(s) 3.47 -4.62 -0.10; Co(s) 1.14 -3.82 -0.04; Co(s) 3.42 -2.17 -0.04; Al(s) 5.76 1.95 -0.03; Al(s) 3.43 0.30 -0.05; Co(s) 3.39 2.79 -0.15"}}, "notes": ["Whatever has over nine atoms other than H is in a wider cell than the rest. Each energy is taken against its own cell's clean slab.", "No barrier was sought between the gas and its adsorbed state."], "doubts": ["Some of these results are doubtful; see the notes after them."], "notes_on_the_results": {"doubts": ["Al(EtCp)I2* is 0.51 eV higher in rev-vdW-DF2 in the lowest pose found with no bond past the usual limit.", "Al(EtCp)I2* has a ring that lies on the slab, and holds its Al by only one carbon, so it's well on the way to splitting.", "Al(EtCp)I* has a ring that lies on the slab, and holds its Al by only one carbon, so it's well on the way to splitting.", "The top had the program's warning on its electronic state: unconfirmed nonmagnetic state."]}, "run_times": ["a search for a fragment's poses with the learned potential PET-MAD (131 atoms): 1,041 s on 16 vCPUs (AMD EPYC).", "a search for a step's saddles with the learned potential PET-MAD, 2 runs (131 atoms): 1,493 to 1,884 s each on 16 vCPUs (AMD EPYC, Intel Xeon).", "rev-vdW-DF2 search for a saddle and its ends in our DFT code, with the learned potential PET-MAD choosing the steps, 6 runs (131 atoms): 581 to 5,601 s each on 16 vCPUs (AMD EPYC, Intel Xeon).", "rev-vdW-DF2 relaxation of a slab in our DFT code (112 atoms): 90 s on 16 vCPUs (AMD EPYC).", "rev-vdW-DF2 single point on a slab in our DFT code, with a search for lower electronic states, 3 runs (112 to 131 atoms): 39 to 1,144 s each on 16 vCPUs (AMD EPYC).", "r²SCAN+rVV10 single point on a slab in our DFT code, with a search for lower electronic states, 2 runs (112 to 131 atoms): 229 to 246 s each on 16 vCPUs (AMD EPYC, Intel Xeon).", "optB88-vdW single point on a slab in our DFT code, with a search for lower electronic states, 2 runs (112 to 131 atoms): 59 to 237 s each on 16 vCPUs (AMD EPYC, Intel Xeon).", "RPBE single point on a slab in our DFT code, with a search for lower electronic states, 2 runs (112 to 131 atoms): 36 to 37 s each on 16 vCPUs (AMD EPYC).", "searches for saddles and their ends with a learned potential, and not DFT (131 atoms): 26 s on one shared H100.", "rev-vdW-DF2 force constants of an adsorbate by finite differences in our DFT code, 4 runs (131 atoms): 638 to 908 s each on 16 vCPUs (AMD EPYC)."]}